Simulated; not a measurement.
{"formula": "BaLaScO4", "space_group": "I4mm", "property": "Bader charges", "method": {"name": "r²SCAN, with Bader's analysis of the density", "program": "our DFT code", "known_error": "In our tests on over 100 crystals, our DFT code's and VASP's mean charges of an element differed by 0.01 e in the median, and by about 0.3 e at most, in perchlorates, where our DFT code's match a calculation with all the electrons."}, "notes": ["A Bader charge is not an oxidation state: in a salt it's usually smaller, and in an alloy it also counts how the atoms share the space.", "Our own script averages the atoms' charges, and gives any maximum of the density on a bond between two like atoms of a non-metal or metalloid to those atoms.", "The remaining notes are on the crystal's structure and ground state.", "The gap in r²SCAN is typically 20 to 30% too narrow, by our tests."], "values": {"mean_charges_e": {"Ba": 1.51, "La": 2.11, "Sc": 2.05, "O": -1.42}, "mean_basin_volumes_Å3": {"Ba": 22.7, "La": 19.5, "Sc": 8.0, "O": 14.3}}, "structure": {"cell": {"a": 4.08, "c": 12.904}, "sites": [["Ba", "2a", 0, 0, 0], ["La", "2a", 0, 0, 0.2857], ["Sc", "2a", 0, 0, 0.6454], ["O", "2a", 0, 0, 0.4697], ["O", "2a", 0, 0, 0.8097], ["O", "4b", 0, 0.5, 0.1585]], "relaxed_in": "r²SCAN", "starting_structure": "a calculated one from the Alexandria database"}, "ground_state": {"method": "r²SCAN", "program": "our DFT code", "energy_above_hull_meV_per_atom": 47, "magnetic_order": "none"}, "run_times": {"this_property": ["Our DFT code, r²SCAN single point with Bader charges (7 atoms, 400 k-points): 10 s on 4 vCPUs (AMD EPYC)."]}}